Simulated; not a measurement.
{"formula": "C15H12N6O3Zn", "space_group": "P-1", "property": "band gap", "method": {"name": "HSE06, without phonons or spin–orbit coupling, but for the values that name the coupling", "program": "dft", "known_error": "In our tests on 150 semiconductors to which it gave 1 to 4 eV, HSE06 missed the measured gap by 0.3 eV on average, and was up to about 1 eV too narrow in ionic ones."}, "notes": ["HSE06's band edges were sought on its k-mesh, at points where the ground state's bands lie at or near their edges, and where its own levels pointed to a narrower gap. So a place that symmetry doesn't fix is usually taken from those bands, and is only rough.", "Coordinates of k are in the reciprocal axes of the conventional cell."], "values": {"band_gap_eV": 3.76, "gap_type": "indirect", "valence_top_at": "zone-boundary point k = (0, 0.5, 0.5)", "conduction_bottom_at": "zone-boundary point k = (0, 0, 0.5)", "least_direct_gap_eV": 3.8, "least_direct_gap_at": "near k = (0.1, −0.4, 0.49)", "band_gap_with_spin_orbit_eV": 3.76}, "structure": {"cell": {"a": 7.541, "b": 8.86, "c": 12.232, "alpha": 86.57, "beta": 81.82, "gamma": 85.98}, "sites": [["Zn", "1a", 0, 0, 0], ["Zn", "1g", 0, 0.5, 0.5], ["C", "2i", 0.0206, 0.3777, 0.263], ["C", "2i", 0.0867, 0.1543, 0.5674], ["C", "2i", 0.1335, 0.026, 0.7401], ["C", "2i", 0.1895, 0.7111, 0.1101], ["C", "2i", 0.1602, 0.0298, 0.6247], ["C", "2i", 0.2768, 0.919, 0.5702], ["C", "2i", 0.291, 0.2364, 0.9801], ["C", "2i", 0.3445, 0.9653, 0.29], ["C", "2i", 0.3687, 0.8573, 0.4759], ["C", "2i", 0.3914, 0.418, 0.4036], ["C", "2i", 0.3921, 0.7926, 0.5789], ["C", "2i", 0.4163, 0.8558, 0.3613], ["C", "2i", 0.4274, 0.68, 0.7601], ["C", "2i", 0.4549, 0.255, 0.681], ["C", "2i", 0.4752, 0.6829, 0.645], ["O", "2i", 0.0349, 0.4994, 0.6668], ["O", "2i", 0.143, 0.172, 0.0497], ["O", "2i", 0.213, 0.8378, 0.0323], ["N", "2i", 0.0258, 0.2589, 0.5207], ["N", "2i", 0.1159, 0.0227, 0.8359], ["N", "2i", 0.2783, 0.4986, 0.4473], ["N", "2i", 0.2843, 0.0569, 0.2316], ["N", "2i", 0.3456, 0.3479, 0.7113], ["N", "2i", 0.3805, 0.6827, 0.8546], ["H", "2i", -0.0178, 0.2698, 0.3045], ["H", "2i", 0.0395, 0.6052, 0.8131], ["H", "2i", 0.0873, 0.6398, 0.0897], ["H", "2i", 0.1502, 0.4516, 0.6844], ["H", "2i", 0.1477, 0.7539, 0.1919], ["H", "2i", 0.1664, 0.3735, 0.243], ["H", "2i", 0.1877, 0.1321, 0.1185], ["H", "2i", 0.2744, 0.7954, 0.9633], ["H", "2i", 0.3165, 0.6435, 0.1101], ["H", "2i", 0.2401, 0.2936, 0.9088], ["H", "2i", 0.3501, 0.3177, 0.0256], ["H", "2i", 0.394, 0.1485, 0.9518]], "relaxed_in": "r²SCAN+rVV10", "starting_structure": "a measured one from the Crystallography Open Database"}, "ground_state": {"method": "r²SCAN+rVV10", "program": "dft", "energy_above_hull_meV_per_atom": 384, "band_gap_eV": 2.99, "magnetic_order": "none"}, "notes_on_the_results": {"notes": ["Spin–orbit coupling doesn't change the gap in r²SCAN on this structure, and so is taken not to change HSE06's.", "The remaining notes are on the crystal's structure and ground state.", "Its volume ends 5% smaller than in the measured structure from which it began. The calculation leaves out thermal and zero-point expansion."]}, "run_times": {"this_property": ["HSE06 single point with band energies (74 atoms, 12 k-points, bands at 7 k-points): 46 s on 32 vCPUs (AMD EPYC).", "r²SCAN single point, 2 runs (74 atoms): 8 s (12 k-points) and 23 s (60 k-points) on 16 vCPUs (AMD EPYC).", "r²SCAN single point with band energies, 2 runs (74 atoms, 12 k-points): 29 s (bands at 60 k-points) and 55 s (bands at 84 k-points) on 16 vCPUs (AMD EPYC).", "r²SCAN+SOC single point with band energies (74 atoms, 12 k-points, with a search for the band edges over many further k-points): 43 s on 16 vCPUs (AMD EPYC).", "Together these used 67 vCPU-minutes.", "Of these, the runs added for a study of the band edges with spin–orbit coupling (methods run: r²SCAN, r²SCAN+SOC) used 42 vCPU-minutes.", "A calculation may also rest on runs that weren't added for it."]}}